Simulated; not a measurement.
{"formula": "MgNiMnF6", "space_group": "P-31c", "property": "Bader charges", "method": {"name": "r²SCAN+U (U = 2.4 eV on Ni and 1.7 eV on Mn), with Bader's analysis of the density", "program": "our DFT code", "known_error": "In our tests on over 100 crystals, our DFT code's and VASP's mean charges of an element differed by 0.01 e in the median, and by about 0.3 e at most, in perchlorates, where our DFT code's match a calculation with all the electrons."}, "notes": ["A Bader charge is not an oxidation state: in a salt it's usually smaller, and in an alloy it also counts how the atoms share the space.", "Our own script averages the atoms' charges, and gives any maximum of the density on a bond between two like atoms of a non-metal or metalloid to those atoms.", "The remaining notes are on the crystal's structure and ground state.", "In our tests on five chlorides and bromides, the gap in r²SCAN with a U was up to 1.5 eV too narrow. We have tested no fluoride, whose gap may be several eV too narrow.", "r²SCAN+U can choose the wrong magnetic order, or give one to a crystal that really has none."], "structure": {"cell": {"a": 5.13, "c": 9.163}, "sites": [["Mg", "2c", "1/3", "2/3", 0.25], ["Ni", "2d", "2/3", "1/3", 0.25], ["Mn", "2b", 0, 0, 0], ["F", "12i", 0.0037, 0.3458, 0.1333]], "relaxed_in": "r²SCAN+U (U = 2.4 eV on Ni and 1.7 eV on Mn)", "starting_structure": "a calculated one from the Alexandria database"}, "values": {"mean_charges_e": {"Mg": 1.79, "Ni": 1.48, "Mn": 1.69, "F": -0.83}, "mean_basin_volumes_Å3": {"Mg": 4.4, "Ni": 8.7, "Mn": 10.2, "F": 13.5}}, "ground_state": {"method": "r²SCAN+U", "program": "our DFT code", "energy_above_hull_meV_per_atom": 15, "magnetic_order": "ferrimagnetic"}, "run_times": {"this_property": ["Our DFT code, r²SCAN+U single point with Bader charges (18 atoms, 256 k-points, spin-polarised): 25 s on 16 vCPUs (AMD EPYC)."]}}